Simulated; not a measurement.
{"formula": "Zn2TeSe", "space_group": "I-42d", "property": "Seebeck coefficient against doping and temperature", "of": {"carriers": "electrons"}, "method": {"name": "Boltzmann equation at a constant relaxation time, on HSE06's bands with spin–orbit coupling, as our own script fitted them to its levels and r²SCAN's", "program": "The DFT code and BoltzTraP2 26.3.1"}, "notes": ["BoltzTraP2 interpolated the bands from 114 k-points that symmetry leaves distinct, and misses further points near the edges by about 1 meV.", "Each mass is that of one parabolic band with as many electrons and the same conductivity or Seebeck coefficient.", "The values without an axis are for grains of all orientations side by side.", "While one sign of carrier conducts, the coefficient depends on how the relaxation time changes with energy, and not on its length. The second set of values has scattering in proportion to the density of states, which in doped crystals missed measurements by more, nearly always falling short, and sometimes had the wrong sign.", "Doping only moves the Fermi level in the static crystal's bands, which is crude at 10²¹ per cm³. Phonon drag and polarons are left out, and whether the crystal can be so doped or so heated isn't calculated.", "The remaining notes are on the crystal's structure and ground state.", "The gap in r²SCAN+rVV10 is typically 20 to 30% too narrow, by our tests.", "With spin–orbit coupling a gap in r²SCAN+rVV10 is usually too narrow, so it needn't be nearer the real one than the gap without."], "caution": "Some of these results are doubtful; see the notes after them.", "values": {"net_doping_per_cm3": [1e+18, 1e+19, 1e+20, 1e+21], "seebeck_coefficient_microvolt_per_K": {"300 K": [-233, -81, -22, null], "600 K": [-322, -144, -46, null], "900 K": [-378, -192, -76, null]}, "seebeck_coefficient_with_scattering_by_density_of_states_microvolt_per_K": {"300 K": [-184, -49, -4, null], "600 K": [-268, -97, -7, null], "900 K": [-318, -135, -12, null]}, "seebeck_coefficient_by_axis_microvolt_per_K": {"a": {"300 K": [-233, -81, -22, null], "600 K": [-322, -144, -46, null], "900 K": [-378, -192, -77, null]}, "c": {"300 K": [-233, -81, -21, null], "600 K": [-322, -144, -46, null], "900 K": [-378, -192, -75, null]}}, "conductivity_over_relaxation_time_1e18_per_ohm_m_s": {"300 K": [0.21, 1.9, 14, null], "600 K": [0.2, 1.9, 13, null], "900 K": [0.18, 1.8, 13, null]}, "conductivity_over_relaxation_time_by_axis_1e18_per_ohm_m_s": {"a": {"300 K": [0.21, 1.9, 14, null], "600 K": [0.2, 1.9, 14, null], "900 K": [0.18, 1.8, 13, null]}, "c": {"300 K": [0.21, 2.0, 14, null], "600 K": [0.2, 1.9, 13, null], "900 K": [0.18, 1.8, 13, null]}}, "fermi_level_above_the_conduction_band_bottom_eV": {"300 K": [0.0, 0.12, 0.48, null], "600 K": [-0.06, 0.1, 0.47, null], "900 K": [-0.14, 0.07, 0.45, null]}, "conductivity_mass_in_electron_masses": {"300 K": [0.13, 0.14, 0.21, null], "600 K": [0.14, 0.15, 0.21, null], "900 K": [0.15, 0.16, 0.21, null]}, "seebeck_mass_in_electron_masses": {"300 K": [0.13, 0.13, 0.15, null], "600 K": [0.13, 0.13, 0.17, null], "900 K": [0.14, 0.14, 0.19, null]}, "highest_power_factor_over_relaxation_time_1e10_W_per_m_K2_s": {"300 K": 1.4, "600 K": 3.9, "900 K": 8.3}, "doping_at_that_power_factor_per_cm3": {"300 K": 4e+18, "600 K": 1e+19, "900 K": 1e+20}, "seebeck_coefficient_at_that_power_factor_microvolt_per_K": {"300 K": -132, "600 K": -137, "900 K": -75}, "with_a_coefficient_of_at_least_100_microvolt_per_K": {"highest_power_factor_over_relaxation_time_1e10_W_per_m_K2_s": {"900 K": 7.1}, "doping_at_that_power_factor_per_cm3": {"900 K": 3e+19}, "seebeck_coefficient_at_that_power_factor_microvolt_per_K": {"900 K": -129}}, "gap_of_these_bands_eV": 2.1}, "structure": {"cell": {"a": 5.861, "c": 11.712}, "sites": [["Zn", "8d", 0.274, 0.25, 0.125], ["Te", "4a", 0, 0, 0], ["Se", "4b", 0, 0, 0.5]], "relaxed_in": "r²SCAN+rVV10", "starting_structure": "a calculated one from the Alexandria database"}, "ground_state": {"method": "r²SCAN+rVV10", "program": "dft", "energy_above_hull_meV_per_atom": 14, "magnetic_order": "none"}, "notes_on_the_results": {"notes": ["The bands are r²SCAN's, corrected by a fit to HSE06's own levels at 42 k-points. Near the edges the fit misses a point that is left out of it by about 1 meV, on average.", "The bands have a gap of 2.10 eV, against a gap of 1.62 eV in r²SCAN with spin–orbit coupling.", "Within 0.3 eV of their bottom, the conduction bands have minima at Γ (one valley).", "A null Seebeck coefficient at one doping is where the Fermi level would lie over 0.5 eV beyond the gap, which wasn't calculated.", "The highest power factor is sought among the dopings of 10¹⁷ to 10²¹ per cm³ that give the coefficient the carriers' own sign, and leave the Fermi level within 0.5 eV of the gap. At 900 K it is still rising at one of those limits. At 900 K its coefficient is under 100 μV/K in size, so the carriers' own conduction of heat would leave a poor thermoelectric.", "The remaining notes are on the crystal's structure and ground state.", "Learned potentials relaxed some other structures of this formula and put them higher, and DFT didn't calculate them, so one may still be lower."], "on_the_method": {"known_error": "In our only tests with gaps over 1 eV in r²SCAN, on three oxides and TiCoSb, whose gaps reach 2.2 eV, it fell short of all 14 measured coefficients, typically by a third."}}, "run_times": {"this_property": ["r²SCAN single point, 2 runs (8 atoms): 8 s (75 k-points) and 12 s (200 k-points) on 4 vCPUs (AMD EPYC).", "r²SCAN single point with band energies, 2 runs (8 atoms, 75 k-points): 9 s (bands at 13 k-points) and 35 s (bands at 49 k-points) on 4 vCPUs.", "r²SCAN+SOC single point with band energies, 4 runs (8 atoms, 75 k-points): from 12 s (bands at 19 k-points) to 27 s (bands at 64 k-points) on 16 vCPUs (AMD EPYC), summing to 76 s.", "r²SCAN+SOC single point with band energies, 2 runs (8 atoms, 75 k-points): 27 s (bands at 5 k-points) and 29 s (bands at 2 k-points) on 4 vCPUs (AMD EPYC).", "Gaussian-process model of a hybrid's correction to the bands, 3 runs: 1 to 2 s each on 4 vCPUs (AMD EPYC), summing to 5 s.", "HSE06+SOC single point with band energies, 2 runs (8 atoms, 16 k-points, light settings): 3.2 min (bands at 16 k-points) and 3.5 min (bands at 21 k-points) on 16 vCPUs (AMD EPYC).", "BoltzTraP2, band interpolation and Boltzmann transport (8 atoms, 10 bands, 114 irreducible k-points): 10 s on 4 vCPUs (AMD EPYC).", "BoltzTraP2, band interpolation and search for valleys (8 atoms, 10 bands, 114 irreducible k-points): 9 s on 4 vCPUs (AMD EPYC).", "Together these used 2.3 vCPU-hours."]}}